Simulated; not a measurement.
{"formula": "Mn2CoRh9", "space_group": "P4/mmm", "property": "plasma frequency and Fermi velocity", "method": {"name": "r²SCAN", "program": "The DFT code and BoltzTraP2 26.3.1", "known_error": "In our tests on 28 metals, its plasma frequencies missed the measured ones by 13% in the median and were mostly too high, most of all in the magnets Fe and FeSn, at 1.7 and 2.6 times the measured."}, "notes": ["BoltzTraP2 interpolated the bands from 2825 irreducible k-points. The sums over the Fermi surface are at 300 K, without spin–orbit coupling. The plasma frequency is Drude's, unscreened. All electrons are taken to have one mean free path λ, which isn't calculated. Correlations that make electrons heavier are left out.", "These are the figures of the magnetic order that is given, and can change much with that order.", "The remaining notes are on the crystal's structure and ground state.", "r²SCAN puts the magnetic metals Cr, Fe and Co too low in energy beside many of their compounds, so one that has been made can seem unstable, most of all where that element is among its competing phases.", "r²SCAN can give a metal moments that are too large, or that the real one lacks, and can choose the wrong order."], "structure": {"cell": {"a": 3.781, "c": 11.368}, "sites": [["Mn", "2g", 0, 0, 0.3314], ["Co", "1a", 0, 0, 0], ["Rh", "1c", 0.5, 0.5, 0], ["Rh", "2e", 0, 0.5, 0.5], ["Rh", "2h", 0.5, 0.5, 0.3323], ["Rh", "4i", 0, 0.5, 0.1623]], "relaxed_in": "r²SCAN", "starting_structure": "a calculated one from the Alexandria database"}, "values": {"plasma_frequency_eV": 4.1, "rms_fermi_velocity_1e5_m_per_s": 2.98, "resistivity_times_mean_free_path_1e-16_ohm_m2": 9.68, "lowest_plasma_frequency_eV": 2.91, "highest_plasma_frequency_eV": 4.58, "resistivity_times_mean_free_path_along_best_axis_1e-16_ohm_m2": 7.9, "resistivity_times_mean_free_path_along_worst_axis_1e-16_ohm_m2": 17.6}, "ground_state": {"method": "r²SCAN", "program": "dft", "energy_above_hull_meV_per_atom": 20, "magnetic_order": "antiferromagnetic"}, "notes_on_the_results": {"notes": ["The plasma frequency is 4.58 eV in the ab plane and 2.91 along c, with a root mean square of 4.10. On their own k-mesh, these sums have 0.98 states per eV and atom at the Fermi level.", "The resistivity times λ is 7.90 × 10⁻¹⁶ Ω m² in the ab plane and 17.6 along c, with a harmonic mean of 9.68."]}, "run_times": {"this_property": ["r²SCAN single point with band energies, 36 runs (24 atoms, 324 k-points, spin-polarised): from 54 s (bands at 42 k-points) to 3.5 min (bands at 160 k-points) on 16 vCPUs, summing to 60 min.", "BoltzTraP2, band interpolation and Boltzmann transport, 6 runs (24 atoms, 60 bands): from 7 s (42 irreducible k-points) to 94 s (2,825 irreducible k-points) on 4 vCPUs (AMD EPYC), summing to 2.7 min.", "Together these used 16 vCPU-hours."]}}